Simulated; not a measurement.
{"material": "amorphous Sb₂₂S₇₈", "nominal_atomic_percent": {"S": 78.0, "Sb": 22.0}, "how_its_cells_were_made": "A learned potential (a NEP) cooled 6 melts of about 100 atoms (starting temperature 1200 K) at 0.7 K/ps, under 0.3 GPa, and another, PET-MAD, annealed them. VASP, in r²SCAN+rVV10 without spin, then relaxed each glass's atoms and volume at 0 K. The melts were cooled under a load, which was chosen to bring six trial glasses near their measured densities. So fast a quench leaves more disorder than a real glass has, and the composition may really crystallise or unmix.", "cell": "Number 4 of 6. One cell's values scatter about the glass's.", "atoms_in_the_cell": {"S": 78, "Sb": 22}, "structure": {"method": "A learned potential's quench, last relaxed in r²SCAN+rVV10 by our DFT code.", "cubic_cell_side_angstrom": 13.913, "positions_angstrom": {"S": [[3.04, 7.46, 5.87], [6.15, 1.76, 0.49], [10.97, 4.79, 1.52], [5.52, 7.26, 11.09], [5.4, 10.98, 2.27], [10.35, 4.24, 13.54], [8.95, 2.77, 10.76], [8.95, 8.33, 10.7], [7.08, 9.53, 6.68], [8.8, 6.96, 7.18], [2.07, 4.52, 4.23], [8.49, 12.78, 0.5], [5.05, 2.22, 5.64], [4.63, 7.58, 0.55], [8.47, 10.48, 7.91], [13.74, 7.69, 4.37], [0.15, 8.63, 7.76], [8.44, 0.98, 7.42], [7.81, 3.08, 2.91], [7.81, 1.13, 3.6], [11.59, 11.38, 9.26], [7.99, 4.23, 4.61], [12.09, 12.39, 3.99], [12.03, 8.71, 11.97], [3.23, 5.53, 2.82], [4.94, 4.4, 2.76], [3.57, 13.57, 3.21], [10.98, 10.32, 1.17], [7.55, 6.97, 2.54], [3.59, 7.63, 7.92], [12.6, 2.21, 5.62], [13.72, 13.0, 7.05], [9.77, 0.65, 3.71], [2.03, 8.96, 1.46], [13.06, 2.66, 7.57], [1.63, 2.69, 3.45], [4.88, 12.13, 3.89], [5.29, 3.09, 10.93], [6.26, 10.42, 13.04], [3.17, 9.33, 5.11], [13.41, 0.82, 13.91], [3.66, 12.86, 7.38], [13.91, 2.79, 0.52], [10.9, 3.33, 5.23], [11.43, 5.29, 4.98], [11.12, 9.59, 5.8], [1.49, 4.43, 10.01], [0.63, 10.11, 2.34], [13.12, 11.95, 12.61], [2.18, 6.84, 12.1], [10.42, 13.79, 11.29], [11.13, 5.91, 10.55], [0.95, 6.35, 10.4], [2.58, 4.48, 8.19], [7.01, 4.08, 8.02], [11.79, 6.61, 1.11], [2.77, 11.63, 12.85], [6.21, 7.65, 3.94], [3.14, 1.11, 12.8], [13.42, 6.06, 13.87], [7.0, 4.88, 13.45], [9.25, 8.04, 2.65], [13.69, 2.96, 2.54], [9.22, 9.4, 0.98], [6.41, 13.79, 11.45], [10.44, 7.49, 11.81], [11.59, 0.57, 0.91], [3.97, 6.0, 11.72], [11.83, 1.63, 8.85], [1.61, 13.03, 3.54], [8.67, 11.29, 3.99], [6.93, 7.73, 7.61], [1.79, 1.14, 9.31], [0.87, 12.12, 1.85], [4.2, 5.71, 8.31], [1.44, 11.3, 9.57], [11.68, 6.09, 6.88], [5.09, 10.69, 9.78]], "Sb": [[7.12, 11.52, 10.98], [5.62, 4.58, 5.2], [4.18, 9.74, 11.95], [9.43, 3.05, 8.33], [5.04, 13.67, 13.56], [13.27, 13.27, 9.45], [9.48, 0.85, 13.3], [0.9, 10.4, 11.81], [13.65, 9.81, 5.63], [10.3, 8.71, 8.18], [10.9, 11.32, 11.64], [1.83, 0.57, 6.94], [6.12, 1.79, 7.83], [6.84, 7.31, 13.35], [3.32, 13.03, 9.83], [7.25, 4.58, 10.86], [12.41, 4.51, 12.2], [10.35, 12.0, 5.71], [4.5, 3.18, 13.28], [10.13, 12.41, 2.41], [0.22, 6.54, 6.48], [4.29, 8.81, 2.7]]}}, "density": {"method": "The volume that VASP's r²SCAN+rVV10 gave after the learned potential's quench.", "known_error": "It was about 4% under the measured density in 32 chalcogenide glasses and films.", "g_per_cm3": 3.19}, "thermal_conductivity": {"method": "Calculated by the harmonic theory of Allen and Feldman, in r²SCAN+rVV10 without spin, by our plane-wave PAW DFT code. That relaxed the cell's atoms again at its volume, to 0.003 eV/Å, and found its force constants by perturbation theory, at 300 eV and Γ. They were interpolated to 4×4×4 wavevectors, with the long-ranged forces of the Born charges. A mode's diffusivity sums its couplings to the others by the heat flux, and we gave that sum's delta function a Gaussian's standard deviation of 0.54 meV, which is four spacings of the lower half of the modes. The modes have Bose–Einstein statistics, and the structure is frozen at every temperature. Anharmonicity, the long free paths of sound waves, any electrons' heat and a film's interfaces are left out.", "known_error": "It usually reads low, and it failed its check on changes. For about 35 chalcogenide glasses and films at room temperature, it gave a median of about 0.75 of the measured value, and 0.6 to 1.15 for eight in ten. Most bulk selenides read about 0.7, as did Ge₂Sb₂Te₅, the best-measured film, while one laboratory's films and two Te-rich glasses mostly read high. It followed the changes among bulk Ge–Ga–Se glasses, but among like tellurides it did worse than assuming none. Other temperatures are unchecked, and many such glasses soften or crystallise below 600 K.", "at_300_k_w_per_m_k": 0.166, "along_x_y_and_z_at_300_k_w_per_m_k": [0.167, 0.181, 0.149], "by_temperature_w_per_m_k": {"100 K": 0.14, "150 K": 0.154, "200 K": 0.16, "250 K": 0.164, "300 K": 0.166, "400 K": 0.168, "500 K": 0.169, "600 K": 0.169}}, "run_times": ["r²SCAN+rVV10 relaxation, perturbation theory with a field and Allen–Feldman sums in our DFT code (100 atoms): 558 s on 16 vCPUs (AMD EPYC)."]}